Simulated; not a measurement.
{"title": "Diffusion of Mo through Ti₅Si₃, by Ti vacancies", "series": ["Guests in Ti₅Si₃, on the Ti site", "Mo in silicides, on a metal's site"], "method": "Plane-wave PAW DFT in our DFT code, in a neutral periodic cell of the ideal crystal, of fixed size, at 0 K, with no zero-point energy or spin–orbit coupling. The learned potential PET-OMat-S 1.0 proposed starting structures, and gives none of the values. r²SCAN relaxed them with quicker settings: a 2×2×2 k-mesh, a smearing of 0.2 eV, coarser grids, larger cores for a host's late metals, and plane waves that fade out around 390 eV. r²SCAN's energies are single points at those structures, on a 5×5×5 mesh (interpolated from a coarser one) with that cutoff at 450 eV and a search for lower electronic and magnetic states, and are extrapolated from a smearing of 0.1 eV to none. PBEsol, RPBE and optB86b-vdW gave single points on the coarse mesh, with spin only where r²SCAN has moments and with those structures stretched to each one's own lattice, and take r²SCAN's correction for the mesh.", "search": "The potential found 26 forms and tried 118 paths between them. r²SCAN then made 15 relaxations, screened the saddles that could matter by single points, and made 7 climbing-image elastic bands, from bent starts. No saddle's vibrations were calculated. The search allows one vacancy, within 5.7 Å of the guest, and at most one host atom on a wrong site, so it leaves out clusters of vacancies. This is diffusion through the perfect lattice, while in a real film grain boundaries are often much faster.", "definitions": "The migration barrier is the highest saddle of the lowest path found on which the guest can travel without end, over the defect's lowest form. The pair has to travel as a whole, so the vacancy must also get round the guest, or leave it and come back. A binding energy is positive where the two attract. The activation energies are the highest saddle over the lone guest on its site, with and without the cost of making the vacancy, and hold at low temperature while few guests are paired. But where a vacancy costs less than the binding energy, most guests on these sites are paired in equilibrium, so the one with equilibrium vacancies counts from the pair, and equals the migration barrier. Clusters aren't allowed for. A guest that prefers another sort of site has to pay that difference too. A removed host atom goes to a reservoir at either of two limits. Each is where the host meets that pure element (hexagonal close-packed Ti; diamond-cubic Si) or, if that comes first, where the other element's vacancies cost nothing. Each method has its own limits, which are named as in r²SCAN. These are outer bounds, which ignore antisites, the host's other compounds and any that the guest would form. A relaxation volume is by how much the defect would swell the crystal at a fixed shape (which the bulk modulus also assumes), and directions are on the conventional cell's three axes.", "known_errors": "Against measurements, the main method's activation energies with equilibrium vacancies, taken at a pure element's chemical potential or midway between the two and not at these records' narrower limits, were 51% off on average (2.25 eV, and at worst 101% too high, for Mo in MoSi₂) for 10 cases in TiC, ZrC, NbC, NiAl, MoSi₂, TiSi₂, CoSi₂ and TiN, and 9 were too high. That misses our mark for the values. The other functionals erred alike. The cell's size and the search's limits explain a part. The rest, which wasn't tested, is probably that real samples are off stoichiometry, and diffuse by clusters of defects or along boundaries. So diffusion in a real film may be many decades faster. The barrier wasn't checked apart from the other terms. In tests, a final mesh 1.6 times as dense moved 9 barriers by 0.01 eV on average (0.4% of their size, and 0.03 eV at most), and 21 vacancies' formation energies by 0.03 eV on average (1.4% of their size, and 0.13 eV at most). Cells of twice the size moved 14 barriers by 0.09 eV on average (3.0% of their size, and 0.39 eV at most), and 12 vacancies' formation energies by 0.07 eV on average (2.3% of their size, and 0.29 eV at most). VASP in our DFT code's place moved 7 barriers by 0.01 eV on average (0.3% of their size, and 0.02 eV at most), and 4 vacancies' formation energies by 0.01 eV on average (0.3% of their size, and 0.02 eV at most). The search can miss a lower path or form. Of 53 routes that a test searched again, twice as hard and with other potentials, 4 ended with a saddle or a resting form over 0.1 eV lower, and 2 with one that much higher, by up to 23% of the barrier. Binding energies are less sure in proportion. The denser mesh moved 7 of them by 0.03 eV on average (9% of their size, and 0.06 eV at most), and the larger cells moved 10 by 0.04 eV (10%, and 0.14 eV at most).", "doubts": ["Some of these results are doubtful; see the notes after them."], "host": {"name": "Ti₅Si₃", "structure": "Mn₅Si₃ type", "space_group": "P6_3/mcm (193)", "r²SCAN lattice constants, Å": [7.444, 7.444, 5.113], "r²SCAN bulk modulus, GPa": 148, "supercell": "144 sites, at least 12.89 Å from their images", "formation energy, eV per atom": {"r²SCAN": -0.81, "PBEsol": -0.84, "RPBE": -0.75, "optB86b-vdW": -0.78}, "r²SCAN chemical potentials, in eV from the pure elements'": {"Ti-rich": {"Ti": 0.0, "Si": -2.17}, "Si-rich": {"Ti": -1.3, "Si": 0.0}}}, "values": {"migration barrier, eV": {"r²SCAN": 3.19, "PBEsol": 3.1, "RPBE": 2.9, "optB86b-vdW": 3.03}, "vacancy's formation energy, eV": {"against pure Ti": {"r²SCAN": 2.87, "PBEsol": 3.0, "RPBE": 2.67, "optB86b-vdW": 2.83}, "Ti-rich": {"r²SCAN": 2.87, "PBEsol": 3.0, "RPBE": 2.67, "optB86b-vdW": 2.83}, "Si-rich": {"r²SCAN": 1.56, "PBEsol": 1.66, "RPBE": 1.47, "optB86b-vdW": 1.58}}, "activation energy with equilibrium vacancies, eV": {"Ti-rich": {"r²SCAN": 6.01, "PBEsol": 6.06, "RPBE": 5.53, "optB86b-vdW": 5.82}, "Si-rich": {"r²SCAN": 4.7, "PBEsol": 4.72, "RPBE": 4.33, "optB86b-vdW": 4.57}}, "binding energy of the lowest pair, eV": {"r²SCAN": 0.05, "PBEsol": 0.04, "RPBE": 0.05, "optB86b-vdW": 0.04}, "activation energy at a fixed concentration of vacancies, eV": {"r²SCAN": 3.14, "PBEsol": 3.06, "RPBE": 2.86, "optB86b-vdW": 2.99}, "the path's highest hop that moves the guest": {"in which": "the guest moves 2.39 Å", "its top over the lowest pair, eV": {"r²SCAN": 2.93, "PBEsol": 2.72, "RPBE": 2.65, "optB86b-vdW": 2.66}}, "directions": "That barrier is for travel along [0 0 1] or any equivalent. A vacancy that goes further than 5.7 Å from the guest wasn't tried, and might open more directions at that barrier.", "migration barrier in all three dimensions (an upper bound), eV": {"r²SCAN": 4.34, "PBEsol": 4.16, "RPBE": 3.91, "optB86b-vdW": 4.03}, "agreement": "r²SCAN, PBEsol, RPBE and optB86b-vdW put the migration barrier from 2.90 to 3.19 eV, a spread of 9% of r²SCAN's value."}, "rates": {"about": "Each is log₁₀ of a rate in s⁻¹, as ν exp(−E/kT) with that functional's energy. ν is 5.7 THz, the frequency in a sine-shaped well of the limiting hop's r²SCAN height, length and mass. That leaves out the entropy and the number of equivalent hops, which can add two or more decades, and an error of 0.1 eV is 0.75 decades at 400 °C.", "one pair's passages over the highest saddle": {"100 °C": {"r²SCAN": -30.3, "PBEsol": -29.1, "RPBE": -26.5, "optB86b-vdW": -28.2}, "400 °C": {"r²SCAN": -11.1, "PBEsol": -10.5, "RPBE": -9.0, "optB86b-vdW": -10.0}, "800 °C": {"r²SCAN": -2.2, "PBEsol": -1.8, "RPBE": -0.9, "optB86b-vdW": -1.5}}}, "the lowest form, in r²SCAN": {"form": "The guest is on a site of Ti, 0.02 Å from its centre. Empty site: Ti (4.3 Å from the guest).", "guest's nearest atoms' distances, Å": {"Ti": [2.54, 2.54, 3.1, 3.1, 3.11, 3.11, 3.15, 3.15], "Si": [2.59, 2.6, 2.61, 2.61, 2.62, 2.62]}, "guest's moment, μB": 0.0, "relaxation volume, Å³": -7.2, "atoms around the guest (x y z from it, Å)": "Ti -0.02 0.02 -2.54; Ti -0.03 0.01 2.54; Si 1.46 -1.76 1.23; Si 2.25 -0.38 -1.23; Si -1.49 -1.75 -1.24; Si 0.77 2.16 1.24; Si -0.82 2.16 -1.23; Si -2.28 -0.37 1.23; Ti 0.89 -2.68 -1.28; Ti 2.76 0.56 1.28; Ti 1.84 2.15 -1.28; Ti -0.94 -2.67 1.28; Ti -2.82 0.56 -1.28; Ti -1.89 2.16 1.29"}, "the highest saddle, in r²SCAN": {"on a hop in which": "an atom of Ti moves 3.11 Å", "that atom's nearest atoms' distances, Å": {"Si": [2.38, 2.42, 2.44], "Ti": [2.66, 2.66]}, "guest's nearest atoms' distances, Å": {"Ti": [2.54, 2.55, 3.1, 3.12, 3.12, 3.12, 3.13, 3.15], "Si": [2.57, 2.6, 2.6, 2.61, 2.61, 2.62]}, "guest's moment, μB": 0.0, "relaxation volume, Å³": 1.3, "atoms around the guest (x y z from it, Å)": "Ti 0.01 0.00 2.54; Ti -0.01 -0.05 -2.54; Si 2.25 -0.42 -1.17; Si -1.46 -1.78 -1.21; Si -2.25 -0.39 1.26; Si 0.81 2.15 1.25; Si -0.77 2.16 -1.26; Si 1.49 -1.76 1.25; Ti -2.78 0.55 -1.26; Ti -1.85 2.14 1.30; Ti 1.91 2.14 -1.23; Ti 0.92 -2.72 -1.23; Ti -0.91 -2.69 1.31; Ti 2.81 0.54 1.31"}, "path": {"about": "Energies here are r²SCAN's with the quicker settings, over form A, which is the lowest with the final ones. These hops can be repeated without end, and each round advances the guest by 2.56 Å along [0 0 1] on average.", "forms": {"A": {"energy, eV": 0.0, "form": "The guest is on a site of Ti, 0.02 Å from its centre. Empty site: Ti (4.3 Å from the guest)."}, "B": {"energy, eV": 0.02, "form": "The guest is on a site of Ti, 0.04 Å from its centre. Empty site: Ti (5.1 Å from the guest)."}, "C": {"energy, eV": 0.83, "form": "The guest is on a site of Ti, 0.02 Å from its centre. Empty site: Ti (4.8 Å from the guest)."}, "D": {"energy, eV": 0.86, "form": "The guest is on a site of Ti, 0.03 Å from its centre. Empty site: Ti (3.1 Å from the guest)."}, "E": {"energy, eV": 0.22, "form": "The guest is on a site of Ti, 0.08 Å from its centre. Empty site: Ti (2.5 Å from the guest)."}}, "hops": [{"from": "B", "to": "C", "in which": "an atom of Ti moves 3.11 Å", "top, eV": 3.16}, {"from": "C", "to": "D", "in which": "an atom of Ti moves 3.19 Å", "top, eV": 2.95}, {"from": "D", "to": "D", "in which": "an atom of Ti moves 3.16 Å", "top, eV": 2.92}, {"from": "D", "to": "C", "in which": "an atom of Ti moves 3.19 Å", "top, eV": 2.95}, {"from": "C", "to": "B", "in which": "an atom of Ti moves 3.11 Å", "top, eV": 3.16}, {"from": "B", "to": "E", "in which": "an atom of Ti moves 2.34 Å", "top, eV": 1.9}, {"from": "E", "to": "E", "in which": "the guest moves 2.39 Å", "top, eV": 2.9}, {"from": "E", "to": "B", "in which": "an atom of Ti moves 2.34 Å", "top, eV": 1.9}]}, "notes_on_the_results": {"doubts": ["The search stopped with hops still untried that might give a lower path."]}, "run_times": ["r²SCAN relaxation of the perfect supercell, in our DFT code (144 atoms): 132 s on 16 vCPUs (AMD EPYC).", "r²SCAN single points at the full cutoff, on the fine mesh with a search for lower electronic states, and on the coarse mesh, in our DFT code, 11 runs (143 to 144 atoms): 1,451 to 7,373 s each on 32 vCPUs (AMD EPYC, Intel Xeon).", "single points in PBEsol, RPBE, optB86b-vdW, in our DFT code, 3 runs (143 to 144 atoms): 262 to 2,636 s each on 8 vCPUs (AMD EPYC).", "relaxations of a reference crystal or molecule in each functional, in our DFT code, 8 runs (1 to 16 atoms): 5 to 35 s each on 8 vCPUs (AMD EPYC).", "a search for forms and paths with the learned potential PET-OMat-S 1.0, which only proposes structures (143 atoms): 1,150 s on 8 vCPUs (AMD EPYC).", "a stretch of the search for the lowest path, which is many r²SCAN relaxations and elastic bands, in our DFT code, 8 runs (143 atoms): 2 to 10,609 s each on 16 vCPUs (AMD EPYC, Intel Xeon, Intel Xeon 6975P-C).", "single points in PBEsol, RPBE, optB86b-vdW, in our DFT code (143 atoms): 13,944 s on 16 vCPUs (Intel Xeon).", "a search for single sites' forms with the learned potential PET-OMat-S 1.0, which only proposes structures, 2 runs (143 to 144 atoms): 205 to 348 s each on 4 vCPUs (AMD EPYC).", "r²SCAN relaxations of one site, in our DFT code, 2 runs (143 to 144 atoms): 547 to 1,267 s each on 8 vCPUs (AMD EPYC)."]}